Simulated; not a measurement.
{"formula": "C9H7CrO3", "space_group": "P-1", "property": "band gap", "method": {"name": "HSE06, without phonons or spin–orbit coupling, but for the values that name the coupling", "program": "dft", "known_error": ""}, "notes": ["Coordinates of k are in the reciprocal axes of the conventional cell."], "structure": {"cell": {"a": 7.431, "b": 7.645, "c": 8.235, "alpha": 79.33, "beta": 81.12, "gamma": 63.76}, "sites": [["Cr", "2i", 0.0727, 0.3761, 0.1745], ["H", "2i", 0.021, 0.7631, 0.4845], ["H", "2i", 0.1984, 0.7338, 0.9702], ["H", "2i", 0.1905, 0.0055, 0.0453], ["H", "2i", 0.328, 0.5863, 0.6817], ["H", "2i", 0.3674, 0.7879, 0.3864], ["H", "2i", 0.3591, 0.9745, 0.4891], ["H", "2i", 0.4764, 0.9452, 0.285], ["C", "2i", 0.0177, 0.7881, 0.6098], ["C", "2i", 0.0711, 0.364, 0.797], ["C", "2i", 0.0945, 0.0881, 0.1427], ["C", "2i", 0.1103, 0.7743, 0.8657], ["C", "2i", 0.1528, 0.0757, 0.3024], ["C", "2i", 0.1793, 0.6956, 0.7134], ["C", "2i", 0.2264, 0.4035, 0.3095], ["C", "2i", 0.2981, 0.3443, 0.0325], ["C", "2i", 0.3499, 0.9397, 0.3691], ["O", "2i", 0.1546, 0.2059, 0.7611], ["O", "2i", 0.3233, 0.424, 0.3956], ["O", "2i", 0.4522, 0.3121, 0.9571]], "relaxed_in": "r²SCAN+rVV10", "starting_structure": "a measured one from the Crystallography Open Database"}, "values": {"band_gap_eV": 3.01, "gap_type": "indirect", "valence_top_at": "zone-boundary point k = (0, 0.5, 0)", "conduction_bottom_at": "zone-boundary point k = (0.5, 0, 0.5)", "least_direct_gap_eV": 3.05, "least_direct_gap_at": "zone-boundary point k = (0, 0.5, 0)", "band_gap_with_spin_orbit_eV": 3.01}, "ground_state": {"method": "r²SCAN+rVV10", "program": "dft", "energy_above_hull_meV_per_atom": 343, "band_gap_eV": 2.18, "magnetic_order": "none"}, "notes_on_the_results": {"notes": ["Spin–orbit coupling doesn't change the gap in r²SCAN on this structure, and so is taken not to change HSE06's.", "The remaining notes are on the crystal's structure and ground state.", "Its volume ends 7% smaller than in the measured structure from which it began. The calculation leaves out thermal and zero-point expansion."]}, "run_times": {"this_property": ["HSE06 single point with band energies (40 atoms, 3×3×3 k-mesh, bands at 9 k-points): 38 s on 16 vCPUs (AMD EPYC).", "r²SCAN single point, 2 runs (40 atoms): 6 s (3×3×3 k-mesh) and 15 s (120 k-points) on 16 vCPUs (AMD EPYC).", "r²SCAN single point with band energies, 3 runs (40 atoms, 3×3×3 k-mesh): from 8 s (bands at 15 k-points) to 17 s (bands at 114 k-points) on 16 vCPUs (AMD EPYC), summing to 37 s.", "r²SCAN+SOC single point with band energies (40 atoms, 3×3×3 k-mesh, with a search for the band edges over many further k-points): 20 s on 16 vCPUs (AMD EPYC).", "Together these used 31 vCPU-minutes.", "Of these, the runs added for a study of the band edges with spin–orbit coupling (methods run: r²SCAN, r²SCAN+SOC) used 21 vCPU-minutes.", "A calculation may also rest on runs that weren't added for it."]}}